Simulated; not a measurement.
{"formula": "YPdSb", "space_group": "F-43m", "property": "surface energy and band edges", "of": {"face": "(1 0 0)", "terminations": ["Pd, with YSb at 1.64 Å beneath it as cut", "YSb, with Pd at 1.64 Å beneath it as cut"]}, "method": {"name": "r²SCAN on a slab, with HSE06 for the band edges that are marked so", "program": "dft", "known_error": "In our tests on ten faces, ionisation energies were on average 0.4 eV off in HSE06 and 0.8 in r²SCAN, and up to 1.1 and 1.7 too low (MgO), and seven faces' affinities 0.3 and 0.4 eV off on average, and up to 0.9 and 1.2; the surface energy is untested."}, "notes": ["The band edges given are the crystal's own.", "The surface stress is rough: in our test on one face of a metal, it went from 0.8 to 1.9 N/m with the mesh and the thickness.", "The cut breaks 9.3 Pd–Sb (2.85 Å), 9.3 Y–Pd (2.85 Å) and 9.3 Y–Sb (3.29 Å) bonds per nm², for the two new faces together.", "The slab's two sides differ, so its energy and stress are their means, and any pair of numbers is in the order of the terminations.", "The slab is bare and stoichiometric. A learned potential (PET-OMat) chose its cut and starting positions, from which r²SCAN relaxed it, with its middle held. A reconstruction may have been missed.", "The values leave out spin–orbit coupling."], "caution": "Some of these results are doubtful; see the notes after them.", "structure": {"cell": {"a": 6.575}, "sites": [["Y", "4a", 0, 0, 0], ["Pd", "4c", 0.25, 0.25, 0.25], ["Sb", "4b", 0.5, 0.5, 0.5]], "relaxed_in": "r²SCAN", "starting_structure": "a calculated one from the Materials Project", "slab": {"atoms": 21, "thickness_A": 23.0, "surface_cell": {"a": 4.65, "b": 4.65, "gamma": 90.0}}}, "values": {"mean_surface_energy_J_per_m2": 1.15, "ionisation_energy_eV": [3.69, 3.37], "electron_affinity_eV": [3.4, 3.08], "ionisation_energy_hse06_eV": [3.75, 3.4], "electron_affinity_hse06_eV": [3.32, 2.96], "work_function_eV": [3.43, 3.11], "mean_tensile_surface_stress_averaged_over_directions_N_per_m": 0.7, "outer_atoms_move_out_from_slab_middle_A": [{"Pd": -0.29}, {"Y": -0.06, "Sb": 0.04}]}, "ground_state": {"method": "r²SCAN", "program": "dft", "energy_above_hull_meV_per_atom": 0, "magnetic_order": "none"}, "notes_on_the_results": {"notes": ["The slab has next to no gap, because its faces have states of their own or charge passes between them. Moments or a larger reconstruction could open a gap and lower the energy.", "HSE06 was run on a mesh that is coarse for a slab with no gap, so its band edges are less sure.", "Another cut of this face gives 1.11 J/m².", "The remaining notes are on the crystal's structure and ground state.", "Without spin–orbit coupling, a narrow gap in r²SCAN of a compound of Sb, Te, Hg or Tl can be too wide as well as too narrow."]}, "run_times": {"this_property": ["The learned potential PET-OMat, first guess at the structure, which DFT may not use (3 atoms): 8 s on 4 vCPUs (Intel Xeon).", "The learned potential PET-OMat, screening and relaxations of candidate slabs, 3 runs (at most 128 atoms): from 27 s (1 face) to 69 s (8 faces) on 16 vCPUs, summing to 2.2 min.", "r²SCAN single point, 14 runs: from 9 s (3 atoms, 441 k-points) to 1.8 min (6 atoms, 1,512 k-points) on 4 vCPUs (AMD EPYC), summing to 9.6 min.", "r²SCAN single point, 11 runs (cell with vacuum): from 19 s (18 atoms, 144 k-points) to 1.9 min (42 atoms, 81 k-points) on 16 vCPUs (AMD EPYC), summing to 10 min.", "r²SCAN single point, 5 runs: from 20 s (6 atoms, 275 k-points) to 93 s (3 atoms, 3,024 k-points) on 4 vCPUs (Intel Xeon), summing to 5.0 min.", "r²SCAN relaxation in a fixed cell, 2 runs (15 atoms, cell with vacuum): 33 s (25 k-points, 4 steps) and 60 s (64 k-points, 3 steps) on 4 vCPUs (Intel Xeon 6975P-C).", "r²SCAN relaxation in a fixed cell (30 atoms, 16 k-points, cell with vacuum, 4 steps): 36 s on 16 vCPUs (AMD EPYC).", "r²SCAN relaxation in a fixed cell, 11 runs (cell with vacuum): from 12 s (12 atoms, 64 k-points, 4 steps) to 80 s (36 atoms, 40 k-points, 4 steps) on 16 vCPUs (AMD EPYC), summing to 7.0 min.", "r²SCAN relaxation in a fixed cell (12 atoms, 25 k-points, cell with vacuum, 5 steps): 26 s on 4 vCPUs (AMD EPYC).", "r²SCAN single point with band energies, 4 runs (cell with vacuum): from 50 s (21 atoms, 144 k-points, bands at 28 k-points) to 2.5 min (36 atoms, 84 k-points, bands at 22 k-points) on 16 vCPUs (AMD EPYC), summing to 6.9 min.", "r²SCAN single point with band energies, 2 runs (3 atoms, bands at 1 k-point): 5 s (6×6×6 k-mesh) and 9 s (7×7×7 k-mesh) on 4 vCPUs (AMD EPYC).", "HSE06 single point with band energies (3 atoms, 6×6×6 k-mesh, bands at 1 k-point): 13 s on 16 vCPUs (AMD EPYC).", "HSE06 single point, 5 runs (cell with vacuum): from 35 s (15 atoms, 25 k-points) to 3.2 min (30 atoms, 16 k-points) on 16 vCPUs (AMD EPYC), summing to 7.5 min.", "Together these used 10 vCPU-hours.", "These runs were for 5 cuts of its faces together."]}}